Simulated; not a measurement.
{"formula": "Ag2BeSnS4", "space_group": "I-42m", "property": "surface energy and band edges", "of": {"face": "(1 1 0)", "terminations": ["S, with 2 Ag at 0.18 Å beneath it as cut", "BeSnS2, with S at 1.68 Å beneath it as cut"]}, "method": {"name": "r²SCAN on a slab", "program": "dft"}, "notes": ["The cut breaks 4.4 Ag–S (2.55 Å), 2.2 Be–S (2.14 Å) and 2.2 Sn–S (2.43 Å) bonds per nm², for the two new faces together.", "The slab's two sides differ, so its energy and stress are their means, and any pair of numbers is in the order of the terminations.", "The slab is bare and stoichiometric. A learned potential (PET-OMat) chose its cut.", "The values leave out spin–orbit coupling.", "The remaining notes are on the crystal's structure and ground state.", "r²SCAN puts Cu's and Ag's filled d levels too high, so such a compound's gap is typically 0.6 to 1.1 eV too narrow, and can close."], "caution": "Some of these results are doubtful; see the notes after them.", "structure": {"cell": {"a": 5.25, "c": 12.269}, "sites": [["Ag", "4d", 0, 0.5, 0.25], ["Be", "2a", 0, 0, 0], ["Sn", "2b", 0, 0, 0.5], ["S", "8i", 0.2258, 0.2258, 0.108]], "relaxed_in": "r²SCAN", "starting_structure": "a calculated one, made by putting other elements into a structure from the Materials Project or the Crystallography Open Database and relaxing it with the learned potential PET-OMat", "slab": {"atoms": 40, "thickness_A": 18.6, "surface_cell": {"a": 7.17, "b": 7.17, "gamma": 117.6}}}, "values": {"mean_surface_energy_J_per_m2": null, "ionisation_energy_eV": null, "electron_affinity_eV": null}, "ground_state": {"method": "r²SCAN", "program": "dft", "energy_above_hull_meV_per_atom": 36, "magnetic_order": "none"}, "notes_on_the_results": {"notes": ["As cut, the slab has an electric field inside, from a polar cut or from charge that passes between its sides, and it wasn't relaxed. Another termination of this face needn't have one. Such a field tilts a slab's levels, and makes its energy depend on its thickness. So its figures are unreliable, and none is given as a value."], "on_the_method": {"known_error": "None applies, since it gives no value."}}, "run_times": {"this_property": ["The learned potential PET-OMat, first guess at the structure, which DFT may not use (8 atoms): 8 s on 4 vCPUs (AMD EPYC).", "The learned potential PET-OMat, screening and relaxations of candidate slabs, 3 runs (at most 128 atoms): from 74 s (1 face) to 6.9 min (12 faces) on 16 vCPUs (AMD EPYC), summing to 11 min.", "r²SCAN single point, 11 runs: from 14 s (32 atoms, 8 k-points, cell with vacuum) to 5.6 min (96 atoms, 36 k-points, cell with vacuum) on 16 vCPUs (AMD EPYC), summing to 13 min.", "r²SCAN single point, 4 runs: from 24 s (8 atoms, 198 k-points) to 44 s (16 atoms, 99 k-points) on 4 vCPUs (AMD EPYC), summing to 2.2 min.", "r²SCAN single point, 5 runs: from 10 s (8 atoms, 160 k-points) to 85 s (24 atoms, 16 k-points, cell with vacuum) on 4 vCPUs, summing to 3.6 min.", "r²SCAN relaxation in a fixed cell, 2 runs (24 atoms, cell with vacuum): 57 s (25 k-points, 5 steps) and 1.8 min (16 k-points, 7 steps) on 4 vCPUs (Intel Xeon).", "r²SCAN relaxation in a fixed cell, 4 runs (cell with vacuum): from 18 s (32 atoms, 25 k-points, 2 steps) to 61 s (48 atoms, 15 k-points, 7 steps) on 16 vCPUs (AMD EPYC), summing to 2.8 min.", "r²SCAN single point with band energies, 3 runs (cell with vacuum): from 45 s (32 atoms, 36 k-points, bands at 28 k-points) to 74 s (48 atoms, 18 k-points, bands at 22 k-points) on 16 vCPUs (AMD EPYC), summing to 2.8 min.", "r²SCAN single point with band energies, 2 runs (8 atoms, bands at 1 k-point): 6 s (75 k-points) and 9 s (147 k-points) on 4 vCPUs (AMD EPYC).", "HSE06 single point with band energies (8 atoms, 75 k-points, bands at 1 k-point): 13 s on 16 vCPUs (AMD EPYC).", "HSE06 single point, 3 runs (cell with vacuum): from 45 s (24 atoms, 9 k-points) to 1.8 min (32 atoms, 8 k-points) on 16 vCPUs (AMD EPYC), summing to 3.5 min.", "Together these used 9.4 vCPU-hours.", "These runs were for 5 cuts of its faces together."]}}